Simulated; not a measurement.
{"formula": "ZrNiPb", "space_group": "F-43m", "property": "refractive index and optical absorption", "method": {"name": "r²SCAN by independent particles, moved to HSE06's gap, without excitons, local fields, phonons or spin–orbit coupling", "program": "dft", "known_error": "In our tests on 54 crystals with direct gaps over 1.2 eV, it missed the refractive index measured below the gap by 3% on average, while Abbe numbers were about a quarter too high, and absorption near the edge was often only half the measured."}, "notes": ["The onsets share the error of HSE06's gap. In our tests on eight compounds of Cr, Fe, Co or Ni without moments, HSE06's gap was always wider than the measured one, by 0.5 to 2.3 eV, about as much as it lay above plain r²SCAN's.", "The remaining notes are on the crystal's structure and ground state.", "Without spin–orbit coupling, the gap in r²SCAN of a compound of Pb, Bi or Po can be far wider than the real one, as it is in PbTe and Bi₂Te₃."], "caution": "Some of these results are doubtful; see the notes after them.", "values": {"refractive_index_at_long_wavelengths": 4.56, "electronic_permittivity": 20.8, "refractive_index_at_589_nm": 4.59, "abbe_number": null, "onset_of_direct_absorption_at_1_per_μm_eV": 1.24, "onset_above_band_gap_eV": 0.83, "onset_of_direct_absorption_at_10_per_μm_eV": 1.46, "direct_absorption_at_589_nm_per_μm": 46, "efficiency_of_an_ideal_solar_cell_0.5_μm_thick_by_direct_absorption_percent": 5.1}, "structure": {"cell": {"a": 6.196}, "sites": [["Zr", "4a", 0, 0, 0], ["Ni", "4c", 0.25, 0.25, 0.25], ["Pb", "4b", 0.5, 0.5, 0.5]], "relaxed_in": "r²SCAN", "starting_structure": "a calculated one from the Open Quantum Materials Database"}, "ground_state": {"method": "r²SCAN", "program": "dft", "energy_above_hull_meV_per_atom": 0, "magnetic_order": "none"}, "notes_on_the_results": {"notes": ["Every transition is moved up by 0.04 eV, which makes the least direct gap 1.23 eV, as in HSE06. The band gap in HSE06 is 0.41 eV, and without phonons nothing is absorbed between the two.", "The transition across r²SCAN's least direct gap, at X, is allowed: its Kane energy 2|p|²/m is 1.38 eV, as a mean over polarisations. That is summed over the 2 transitions within about 0.03 eV of the lowest.", "Up to 8 eV, the mean ε₂, smoothed by 0.1 eV, has peaks of 25 at 1.7 eV, 30 at 3.0 eV, 16 at 4.5 eV and 7.0 at 6.8 eV.", "Light of 589 nm lies above the direct gap, so the index there is the real part of a complex one, which we haven't tested and which can change fast with the wavelength. The index doesn't rise from 656 nm to 486, where it is 4.84 and 4.76, so it has no Abbe number.", "Sunlight (AM1.5G) offers 66.9 mA/cm² above the band gap of 0.41 eV, of which a film 500 nm thick on a mirror, with no reflection at its front, absorbs 37.9 by direct transitions. With only the radiative loss of a perfect absorber with that gap, a film's efficiency would be 5.1%. With so indirect a gap a real film also absorbs with a phonon's help, as silicon does, and could be far more efficient.", "Spin–orbit coupling, which is left out, narrows the least direct gap by 0.38 eV, and may move the onsets by as much. A solar cell's efficiency could be far from this one."]}, "run_times": {"this_property": ["HSE06 single point (3 atoms, 6×6×6 k-mesh): 7 s on 16 vCPUs (AMD EPYC).", "r²SCAN single point with independent-particle optics (3 atoms, 8×8×8 k-mesh, 45 bands, k·p interpolation between the k-points): 16 s on 4 vCPUs (AMD EPYC).", "r²SCAN single point with independent-particle optics (3 atoms, 8×8×8 k-mesh, 1 k-point for the optics, 16 empty bands): 6 s on 4 vCPUs (AMD EPYC).", "Together these used 3.3 vCPU-minutes."]}}